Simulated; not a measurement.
{"formula": "In3AlAs4", "space_group": "P-43m", "property": "core-level binding energy in X-ray photoemission", "of": {"line": "Al 2p3/2"}, "method": {"name": "HSE06 without the valence electrons' spin–orbit coupling, with a core electron taken out of one atom in a supercell of 32 atoms, and the valence electrons relaxed (ΔSCF)", "program": "dft", "known_error": "In our tests without moments, this calculation in HSE06 missed 25 measured lines of B to Ti by 0.45 eV on average, mostly on the low side."}, "notes": ["The hole leaves the supercell charged. The DFT code adds 0.20 eV for its periodic images, with the electrons' permittivity of 11.0 that it gives in r²SCAN.", "Counted from the valence band's top, an energy tells as much of that top as of the atom's charge, and a spectrum that is counted from the Fermi level would lie higher.", "The energies are the calculation's own, with no measured line to set their scale. In the supercell, the DFT code's search for a lower state of the electrons was off. Satellites, vibrations and surfaces are left out."], "caution": "The crystal's structure or ground state is in some doubt; see the notes after the results.", "structure": {"cell": {"a": 5.972}, "sites": [["In", "3c", 0, 0.5, 0.5], ["Al", "1a", 0, 0, 0], ["As", "4e", 0.2391, 0.2391, 0.2391]], "relaxed_in": "r²SCAN+rVV10", "starting_structure": "an ordered model of a disordered alloy, made by putting other elements into a structure from the Materials Project or the Crystallography Open Database and relaxing it with the learned potential PET-OMat"}, "values": {"binding_energy_from_the_valence_band_top_eV": 72.93, "counted_from": "the valence band's top"}, "ground_state": {"method": "r²SCAN+rVV10", "program": "dft", "energy_above_hull_meV_per_atom": 8, "magnetic_order": "none"}, "notes_on_the_results": {"notes": ["The same calculation in plain r²SCAN gives 74.63 eV. Part of that difference is the core's own, and alike in all of the element's crystals.", "The remaining notes are on the crystal's structure and ground state.", "At its size, the gap in r²SCAN+rVV10 is typically 20 to 40% too narrow, by our tests, and can be under half the real one."]}, "run_times": {"this_property": ["HSE06 single point (8 atoms, 32 k-points): 13 s on 16 vCPUs (AMD EPYC).", "r²SCAN DFPT permittivity and Born charges with their ground state (8 atoms, 256 k-points, 256-point k-mesh for the density and further k-points of its own for the field's response): 22 s on 16 vCPUs (AMD EPYC).", "pydefect, image-charge correction: 1 s on 4 vCPUs (AMD EPYC).", "HSE06 ΔSCF core-level binding energy from a ground state and a spin-polarised core-hole run (32 atoms, 2×2×2 k-mesh): 9.0 min on 16 vCPUs (AMD EPYC).", "r²SCAN+rVV10 single point (8 atoms, 32 k-points): 7 s on 4 vCPUs (AMD EPYC).", "r²SCAN single point (8 atoms, 32 k-points): 6 s on 4 vCPUs (AMD EPYC).", "r²SCAN ΔSCF core-level binding energy from a ground state and a spin-polarised core-hole run (32 atoms, 2×2×2 k-mesh): 30 s on 16 vCPUs (AMD EPYC).", "Together these used 2.7 vCPU-hours."]}}